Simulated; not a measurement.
{"formula": "ZrTl", "space_group": "P4/mmm", "property": "plasma frequency and Fermi velocity", "method": {"name": "r²SCAN", "program": "The DFT code and BoltzTraP2 26.3.1", "known_error": "In our tests on 28 metals, its plasma frequencies missed the measured ones by 13% in the median and were mostly too high, most of all in the magnets Fe and FeSn, at 1.7 and 2.6 times the measured."}, "notes": ["BoltzTraP2 interpolated the bands from 396 irreducible k-points. The sums over the Fermi surface are at 300 K, without spin–orbit coupling. The plasma frequency is Drude's, unscreened. All electrons are taken to have one mean free path λ, which isn't calculated. Correlations that make electrons heavier are left out."], "caution": "The crystal's structure or ground state is in some doubt; see the notes after the results.", "structure": {"cell": {"a": 3.208, "c": 4.377}, "sites": [["Zr", "1a", 0, 0, 0], ["Tl", "1d", 0.5, 0.5, 0.5]], "relaxed_in": "r²SCAN", "starting_structure": "a calculated one, made by putting other elements into a structure from the Materials Project or the Crystallography Open Database and relaxing it with the learned potential PET-OMat"}, "values": {"plasma_frequency_eV": 5.37, "rms_fermi_velocity_1e5_m_per_s": 6.51, "resistivity_times_mean_free_path_1e-16_ohm_m2": 11.9, "lowest_plasma_frequency_eV": 4.08, "highest_plasma_frequency_eV": 5.91, "resistivity_times_mean_free_path_along_best_axis_1e-16_ohm_m2": 9.98, "resistivity_times_mean_free_path_along_worst_axis_1e-16_ohm_m2": 19.0}, "ground_state": {"method": "r²SCAN", "program": "dft", "energy_above_hull_meV_per_atom": 0, "magnetic_order": "none"}, "notes_on_the_results": {"notes": ["The plasma frequency is 5.91 eV in the ab plane and 4.08 along c, with a root mean square of 5.37. On their own k-mesh, these sums have 0.59 states per eV and atom at the Fermi level.", "The resistivity times λ is 9.98 × 10⁻¹⁶ Ω m² in the ab plane and 19.0 along c, with a harmonic mean of 11.9.", "The remaining notes are on the crystal's structure and ground state.", "Learned potentials relaxed some other structures of this formula and put them higher, and DFT didn't calculate them, so one may still be lower."]}, "run_times": {"this_property": ["r²SCAN single point with band energies, 3 runs (2 atoms, 972 k-points): from 4 s (bands at 320 k-points) to 10 s (bands at 396 k-points) on 4 vCPUs, summing to 23 s.", "BoltzTraP2, band interpolation and Boltzmann transport, 2 runs (2 atoms, 2 bands): 5 s (165 irreducible k-points) and 5 s (396 irreducible k-points) on 4 vCPUs (AMD EPYC).", "Together these used 2.2 vCPU-minutes."]}}